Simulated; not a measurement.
{"formula": "GeSiSe3", "space_group": "C2/m", "property": "point defect", "of": {"defect": "Si on Ge's site"}, "method": {"name": "r²SCAN+rVV10 supercell at one k-point, searched from several starting structures in PBEsol, corrected for its size, and set against HSE06's band edges", "program": "VASP 6.6.1, with our DFT code for the band edges and the permittivity, and pydefect 0.10.1 for the correction"}, "notes": ["Charges from +4 to −2 were calculated, in a supercell of 50 atoms whose images lie 10.9 Å apart. There, at one mean-value k-point, away from Γ, VASP relaxed 22 defect structures with PBEsol, and then, with r²SCAN+rVV10, the best at each charge that the defect held. A relaxation stops, often at its first step in the second functional, once it is predicted to gain under 4 meV more in the first or 8 meV in the second, and that gain is counted. One that runs out of steps may have up to 50 meV left. The size correction (after Kumagai and Oba) uses a static permittivity of 7.3 to 11.8 by axis.", "An electron that might trap itself beside it wasn't sought."], "caution": "Some of these results are doubtful; see the notes after them.", "structure": {"cell": {"a": 11.943, "b": 3.627, "c": 11.646, "beta": 91.08}, "sites": [["Ge", "4i", 0.101, 0, 0.1245], ["Si", "4i", 0.3911, 0, 0.296], ["Se", "4i", 0.1478, 0, 0.5868], ["Se", "4i", 0.312, 0, 0.1205], ["Se", "4i", 0.4155, 0, 0.7193]], "relaxed_in": "r²SCAN+rVV10", "starting_structure": "a calculated one from the Alexandria database"}, "values": {"stable_charges": null, "transition_levels": null, "formation_energy_with_fermi_level_at_valence_band_top_eV": null, "formation_energy_with_fermi_level_in_mid_gap_eV": null}, "ground_state": {"method": "r²SCAN+rVV10", "program": "our DFT code", "energy_above_hull_meV_per_atom": 63, "magnetic_order": "none"}, "notes_on_the_results": {"notes": ["The band edges are HSE06's, by our DFT code, 1.5 eV apart. Aligned by the mean electrostatic potential, HSE06's valence-band top lies 0.28 eV below r²SCAN+rVV10's, and its conduction-band bottom 0.21 eV above r²SCAN+rVV10's, whose gap is 1.05 eV with the supercell's settings. Unless it is said below, a deep level stays put while those edges move, so its depth changes by that edge's shift.", "The defect's levels aren't settled, since at a charge of +4, +3, +1, 0, −1 and −2 the whole cell rearranged. Started from the same rearrangement, the perfect supercell gains nothing that matters in PBEsol, so the rearrangement is the defect's own, and reaches too far for this cell.", "These further numbers aren't settled. States at a charge of +4, +3, 0, −1 and −2 aren't counted, since the whole cell rearranged. A state at a charge of +1 isn't counted, since the whole cell rearranged, and some of the charge is in a band. If they are counted, then by r²SCAN+rVV10's own states, at +4, +3, +2, +1, 0, −1 and −2, (0/−2) lies 0.54 eV below the conduction-band bottom, the uncounted state at a charge of +4 misses being stable by 2.23 eV, the uncounted state at a charge of +3 misses being stable by 1.75 eV, the uncounted state at a charge of +1 misses being stable by 0.44 eV and the uncounted state at a charge of −1 misses being stable by 0.47 eV. A carrier in a wide orbital is counted from its band edge there, and moves with it from r²SCAN to HSE06. The energy of so spread a hole depends on the cell. At its one k-point, the perfect crystal's highest filled level lies 0.33 eV below the valence-band top. The formation energy in mid-gap is then 0.75 eV, under the conditions of growth that favour the defect most.", "The remaining notes are on the crystal's structure and ground state.", "At its size, the gap in r²SCAN+rVV10 is typically 20 to 40% too narrow, by our tests, and can be under half the real one."], "on_the_method": {"known_error": "This sort of defect wasn't checked systematically, but donors' levels deeper than 0.1 eV were 0.4 eV from measured ones on average, and anion vacancies' 0.6 eV; formation energies were 0.5 eV off for Schottky and Frenkel pairs, nearly all in halides, and a like calculation of neutral oxygen vacancies was 0.8 eV off."}}, "run_times": {"this_property": ["Our DFT code, r²SCAN single point, 2 runs (10 atoms): 9 s (48 k-points) and 18 s (160 k-points) on 4 vCPUs (Intel Xeon 6975P-C).", "Our DFT code, r²SCAN single point with band energies, 3 runs (10 atoms, 48 k-points): from 9 s (bands at 10 k-points) to 17 s (bands at 31 k-points) on 4 vCPUs (Intel Xeon), summing to 42 s.", "Our DFT code, HSE06 single point with band energies (10 atoms, 96 k-points, bands at 2 k-points): 35 min on 16 vCPUs (AMD EPYC).", "Our DFT code, r²SCAN single point with band energies (10 atoms, 96 k-points, bands at 4 k-points): 15 s on 4 vCPUs (AMD EPYC).", "Our DFT code, r²SCAN DFPT Γ-point phonons, permittivity and Born charges with their ground state (10 atoms, 96 k-points, 324-point k-mesh for the density and further k-points of its own for the field's response): 1.9 min on 16 vCPUs (AMD EPYC).", "pydefect, finite-size charge corrections, 26 runs: 2 to 4 s each on 4 vCPUs, summing to 60 s.", "Its runs, timed or not, include those on the perfect crystal, and any on an element, but not those behind its hull of competing phases."]}}